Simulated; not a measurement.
{"formula": "Mg2TeS", "space_group": "P3m1", "property": "point defect", "of": {"defect": "Mn on Mg's site", "site": ["Mg", "1b", "1/3", "2/3", 0.4371]}, "method": {"name": "r²SCAN+rVV10 supercell at one k-point, searched from several starting structures in PBEsol, corrected for its size, and set against HSE06's band edges", "program": "VASP 6.6.1, with our DFT code for the band edges and the permittivity, and pydefect 0.10.1 for the correction", "known_error": "Twenty-nine levels of Ti to Cu, nearly all in tetrahedral semiconductors, were 0.2 eV from measured ones on average, but both in gaps of over 3.5 eV were 0.8 too high; formation energies were 0.5 eV off for Schottky and Frenkel pairs, nearly all in halides, and a like calculation of neutral oxygen vacancies was 0.8 eV off."}, "notes": ["Charges from +3 to −1 were calculated, in a supercell of 48 atoms whose images lie 11.0 Å apart. There, at one mean-value k-point, away from Γ, VASP relaxed 30 defect structures with PBEsol, and then, with r²SCAN+rVV10, the best at each charge that the defect held. A relaxation stops, often at its first step in the second functional, once it is predicted to gain under 4 meV more in the first or 8 meV in the second, and that gain is counted. One that runs out of steps may have up to 50 meV left. The size correction (after Kumagai and Oba) uses a static permittivity of 7.0 to 7.7 by axis. Of two sites it is on the one that is lowest at a charge of +3, by 1.61 eV in PBEsol. Its other charges were started only there, and on another site its levels may differ.", "Where Mn has a partly filled d or f shell, its levels are less sure, since r²SCAN misplaces such a shell.", "The remaining notes are on the crystal's structure and ground state.", "The gap in r²SCAN+rVV10 is typically 20 to 30% too narrow, by our tests.", "With spin–orbit coupling a gap in r²SCAN+rVV10 is usually too narrow, so it needn't be nearer the real one than the gap without."], "caution": "Some of these results are doubtful; see the notes after them.", "values": {"host_band_gap_eV": 2.4, "stable_charges": [1, 0], "transition_levels": [{"charges": "+1/0", "above_valence_band_eV": 0.2, "below_conduction_band_eV": 2.19}], "formation_energy_with_fermi_level_at_valence_band_top_eV": {"+2": 0.56, "+1": -0.15, "0": 0.05, "-1": 3.07}, "formation_energy_with_fermi_level_in_mid_gap_eV": 0.05, "growth_for_these_energies": {"favours_the_defect": "most", "chemical_potentials_from_elements_at_0_K_eV": {"Mn": 0.0, "Mg": -0.92}, "in_equilibrium_with": ["the phases into which the crystal would decompose, in its place", "solid MgTe from the Materials Project", "solid MnTe from our own calculations"]}, "unpaired_electrons": {"+1": 4, "0": 5}, "capture_of_a_carrier": {"charge_before": 1, "captures": "electron", "zero_phonon_line_eV": 2.19, "relaxation_energy_eV": 0.24, "mean_phonon_energy_meV": 31, "huang_rhys_factor": null, "classical_barrier_to_nonradiative_capture_eV": null, "emission_peak_if_radiative_eV": 1.95, "emission_width_at_300_K_eV": 0.28}}, "structure": {"cell": {"a": 4.275, "c": 6.96}, "sites": [["Mg", "1a", 0, 0, 0], ["Mg", "1b", "1/3", "2/3", 0.4371], ["Te", "1a", 0, 0, 0.5984], ["S", "1b", "1/3", "2/3", 0.0867]], "relaxed_in": "r²SCAN+rVV10", "starting_structure": "a calculated one from the Open Quantum Materials Database"}, "ground_state": {"method": "r²SCAN+rVV10", "program": "our DFT code", "energy_above_hull_meV_per_atom": 91, "magnetic_order": "none"}, "notes_on_the_results": {"notes": ["Aligned by the mean electrostatic potential, HSE06's valence-band top lies 0.30 eV below r²SCAN+rVV10's, and its conduction-band bottom 0.03 eV above r²SCAN+rVV10's, whose gap is 2.07 eV with the supercell's settings. These values leave out spin–orbit coupling, which narrows the ground state's gap by 0.27 eV. Unless it is said below, a deep level stays put while those edges move, so its depth changes by that edge's shift.", "At a charge of +1, with four unpaired electrons and 90% of the atoms' spin on one Mn, it has 1 S at 2.37 Å and 3 Te at 2.68 Å, where Mg had 1 S at 2.44 Å and 3 Te at 2.71 Å. At a charge of 0, with five unpaired electrons and 98% of the atoms' spin on one Mn, it has 1 S at 2.40 Å and 3 Te at 2.72 Å, where Mg had 1 S at 2.44 Å and 3 Te at 2.71 Å.", "These energies put the crystal 91 meV per atom above its competing phases of other formulas, so it is taken as level with them, which narrows the chemical potentials' range or fixes them.", "At a charge of +1 the defect can capture an electron from the conduction-band bottom, which frees 2.19 eV. The atoms then move, by 2.2 amu^½ Å in mass-weighted distance, and give 0.24 eV to phonons, so the emission peaks at 1.95 eV. Of that relaxation, 0.12 eV is the correction for the cell's size, mostly for the ions' polarisation beyond it. The motion and its forces are only those within the cell. By the forces that set off that motion, the phonons' mean energy is 31 meV. That makes the band 0.20 eV wide at half its height in the cold, and 0.28 eV at 300 K. The classical barrier to capture and the Huang–Rhys factor are too sensitive to the small forces that were left on the initial structure to be given. Any error in HSE06's gap passes into these energies. Stiff modes rule the phonons' mean energy, so a Huang–Rhys factor made from it would be a lower bound. This isn't the light of a transition within Mn's own d or f shells, which wasn't calculated. In our tests in GaN, this method's emission peaks were 0.15 to 0.9 eV too low.", "These numbers aren't settled, and are only for information. With the Fermi level at the valence-band top, the formation energy came out at 3.67 eV at a charge of +3.", "Elemental Mn is taken as antiferromagnetic, body-centred cubic δ-Mn. That came out below α-Mn, the real form at room temperature, in the collinear magnetic orders that we calculated. With the Fermi level less than 0.15 eV above the valence-band top its energy is below zero, so it would form until it had pushed the Fermi level back. No growth is in equilibrium with so unstable a crystal. Its own atoms' chemical potentials are on average 0.09 eV higher than those that are used, and one element's may be many times that, which would shift the formation energies, but not the levels.", "At a charge of +2, where it isn't stable, the last carriers may be the band's own, which only so small a cell holds near the defect. The level (+1/0) lies inside r²SCAN's own valence band, and would leave the gap if it moved with that edge to HSE06's. Only the nearest neighbours are listed, so longer bonds may be left out.", "The remaining notes are on the crystal's structure and ground state.", "Another structure of this formula, one from Alexandria in space group I-42d, lies 35 meV per atom below the crystal."]}, "run_times": {"this_property": ["Our DFT code, r²SCAN single point, 2 runs (4 atoms): 9 s (108 k-points) and 10 s (450 k-points) on 4 vCPUs (AMD EPYC).", "Our DFT code, r²SCAN single point with band energies, 2 runs (4 atoms, 108 k-points): 6 s (bands at 3 k-points) and 11 s (bands at 69 k-points) on 4 vCPUs (AMD EPYC).", "Our DFT code, HSE06 single point (4 atoms, 108 k-points): 23 s on 16 vCPUs (Intel Xeon).", "Our DFT code, r²SCAN single point with band energies (4 atoms, 240 k-points, bands at 4 k-points): 4 s on 4 vCPUs (Intel Xeon).", "Our DFT code, r²SCAN DFPT Γ-point phonons, permittivity and Born charges with their ground state (4 atoms, 196 k-points, further k-points of its own for the field's response): 49 s on 4 vCPUs (Intel Xeon).", "pydefect, finite-size charge corrections, 31 runs: 1 to 3 s each on 4 vCPUs (AMD EPYC), summing to 66 s.", "Its runs, timed or not, include those on the perfect crystal, and any on an element, but not those behind its hull of competing phases."]}}